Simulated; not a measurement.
{"formula": "TiH2", "space_group": "Fm-3m", "property": "a calculation that gave no result", "of": {"calculation": "magnetocrystalline anisotropy", "settings": {"functional": "r2SCAN", "self-consistent": false}}, "method": {"name": "magnetocrystalline anisotropy, for the crystal as relaxed in r²SCAN", "program": "dft"}, "caution": "The crystal's structure or ground state is in some doubt; see the notes after the results.", "structure": {"cell": {"a": 4.405}, "sites": [["Ti", "4a", 0, 0, 0], ["H", "8c", 0.25, 0.25, 0.25]], "relaxed_in": "r²SCAN", "starting_structure": "a calculated one from the Materials Project"}, "ground_state": {"method": "r²SCAN", "program": "dft", "energy_above_hull_meV_per_atom": 0, "magnetic_order": "ferromagnetic", "kind_of_order_is_decided_in_this_method": false}, "notes_on_the_results": {"notes": ["No orbital moments are given, since the spins' response to spin–orbit coupling could not be solved. By its cubic symmetry the crystal has no anisotropy of second order.", "The remaining notes are on the crystal's structure and ground state.", "The magnetic order is undecided, since the lowest states are too close to rank with confidence. DFT often gives a metal weak moments that the real one lacks, so this one's may not be real."]}, "run_times": {"this_calculation": ["r²SCAN single point with force-theorem magnetic anisotropy, stopped by an error, 2 runs (3 atoms, 12×12×12 k-mesh, spin-polarised): 7 to 8 s each on 16 vCPUs (AMD EPYC)."]}}